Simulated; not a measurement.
{"fragment": "HCHO", "formula": "CH2O", "covered_by": "hfac*, 2 in the cell, or 1.3 a nm²", "abbreviations": {"hfac": "hexafluoroacetylacetonate, C5HO2F6"}, "face": "Ru(0001)", "about": "Part of a network of reactions for the thermal atomic layer deposition of Ru on itself. The slab was cut from the crystal at rev-vdW-DF2's lattice (a = 2.711, c = 4.276 Å), and is 6.4 Å thick, with its lowest 50% of atoms held. In rev-vdW-DF2's tests of this slab with Cl, CO and an adatom, a finer k-mesh than the energies' moved an energy of adsorption by up to 0.01 eV (0.5%), a wider cell (where the site was the same) by 0.01 eV (0.6%), and more held layers by 0.07 eV (3.3%), where the percentages are of those energies' mean size.", "method": "Plane-wave PAW DFT in our DFT code. rev-vdW-DF2 made the structures and vibrations, from starts that learned potentials proposed, and r²SCAN+rVV10, optB88-vdW and RPBE are single points on those structures. optB88-vdW is close kin to rev-vdW-DF2, so their agreement shows little. RPBE has no dispersion, so it binds large fragments too weakly, to the slab and to each other. A star marks what is adsorbed. Energies are electronic, with no zero-point energy unless they say so. PET-MAD ran with D3 dispersion. The slab is Ru100, with its lowest 50 atoms held, in a cell of 1.59 nm² by 25 Å, with a dipole correction. Its k-mesh is 2×2 shifted for structures and 3×3 shifted for energies, which are extrapolated from a Gaussian smearing of 0.2 eV. Each energy had a search for lower electronic states. rev-vdW-DF2's also tested for a magnet, and the other methods have spin only where it found one. In a bond or a structure the slab's atoms are marked (s) and the layer's (l), and z is from the slab's highest atom under the layer alone. Atoms count as bonded within 1.22 times the sum of their covalent radii plus 0.1 Å, and hollows of different stacking aren't told apart. Wavenumbers are with the slab held still, so by the reduced mass the stretch of a bond to one of its atoms is too low, by up to about half where that atom is much the lighter. The layer is held still too, so the stretch of a heavy atom's bond to one of its light atoms can be several times too low. The layer's copies are spectators, and whatever the equation names is added to them. Every structure has that same count, which stay whole on the slab but are arranged anew, and its energy is taken against the layer alone, as its own search arranged it, which needn't be the lowest way. What is added can squeeze the spectators into the rest of a small cell, which can cost more than on a wide face at this coverage. Only a metal atom that is added, bare or in a complex, may bond to spectators, and not if one of its ligands is their like. Any other bond to one counts as another species, and so as another step. Whether such a layer would form, or last at a process's temperature, isn't tested here.", "the_layer_alone_in_rev-vdW-DF2": {"copies_by_their_bonds": {"C to 1 Ru (×2); C to 2 Ru; O to 2 Ru (×2)": 2}}, "known_errors": ["Against 9 binding energies of H, O and small molecules on Ru, Rh and Ir, derived from measurements, the mean absolute error was 0.33 eV (29% of the mean size) in rev-vdW-DF2, 0.49 (43%) in r²SCAN+rVV10, 0.33 (29%) in optB88-vdW and 0.29 (25%) in RPBE. In rev-vdW-DF2, all of them were too strong. RPBE's error is mostly that of NH₃ and two alkanes, which it binds too weakly or not at all. In rev-vdW-DF2, 7 differences between them of over 0.2 eV (0.61 on average) were 25% off, and 100% had the right sign. So rev-vdW-DF2 missed our pass mark (0.2 eV and 25%, with differences under 50% off and 85% right in sign). Trends between faces are barely tested. No measured case had a halogen, a precursor or a large ligand, or was on Mo or a compound.", "That check is of clean faces. Among spectators only two values were checked, water's binding among O on Ru and CO's barrier to burning among O on Rh (with 0.44 of a layer, against the measured 0.5), and the mean absolute error was 0.18 eV (20% of the mean size) in rev-vdW-DF2, 0.33 (37%) in r²SCAN+rVV10, 0.18 (21%) in optB88-vdW and 0.27 (30%) in RPBE. These are too few for a pass.", "A lower arrangement may exist. A fragment that is no step's reactant has seldom had such a start.", "Of 161 random states and tops on covered faces, a search twice as long from another seed found one lower by over 0.1 eV for 29 (18%), by 1.12 eV at most, and only a higher one for 25. It found one for 1 of the 2 that had none.", "In 14 random cases with no spin in the narrower cells, VASP's r²SCAN+rVV10 gave the saddles' heights over their two ends within 0.008 eV of this program's on average (1.0% of their mean size), and 0.04 eV at worst."], "search": "The learned potential PET-MAD relaxed 73 starts, and then 32 changes to the lowest. Another learned potential relaxed the lowest again. DFT relaxed 4 of the proposed structures.", "reaction": "HCHO(g) → HCHO*", "its_energy_eV": {"covered": {"rev-vdW-DF2": -1.45, "r²SCAN+rVV10": -1.66, "optB88-vdW": -1.43, "RPBE": -0.58, "range": "1.08 eV, 84% of their mean size (0.23 eV without RPBE)", "signs": "agree"}, "clean": {"rev-vdW-DF2": -1.39, "r²SCAN+rVV10": -1.61, "optB88-vdW": -1.36, "RPBE": -0.59}}, "rise_from_the_clean_face_eV": {"rev-vdW-DF2": -0.05, "r²SCAN+rVV10": -0.05, "optB88-vdW": -0.07, "RPBE": 0.01, "range": "0.08 eV, of values near zero (0.02 eV without RPBE)", "signs": "too near zero to tell"}, "in_rev-vdW-DF2": {"bonded": "C to 1 Ru; O to 2 Ru", "bonded_on_the_clean_face": "C to 1 Ru; O to 2 Ru", "bonds_to_the_slab_Å": {"C1–Ru(s)": [2.14], "O4–Ru(s)": [2.12, 2.13]}, "own_bonds_Å": {"C1–H2": 1.1, "C1–H3": 1.1, "C1–O4": 1.41}, "bader_charge_e": -0.55, "bader_charges_e": {"C1": 0.31, "H2": 0.05, "H3": 0.04, "O4": -0.94}, "work_function_eV": {"the_layer_alone": 5.59, "with_it": 5.48}, "wavenumbers_cm-1": "168 201 266 389 458 597 876 1086 1131 1405 2915 2997", "to_the_nearest_spectators_Å": ["H2–F(l) 2.57", "O4–F(l) 3.39"], "structure_Å": "C1 0.00 0.00 1.89; H2 -0.21 -0.93 2.45; H3 0.70 0.65 2.43; O4 -1.19 0.69 1.58; Ru(s) 0.78 -0.44 -0.05; Ru(s) -2.00 -0.38 -0.07; Ru(s) -0.67 1.92 -0.07; F(l) -2.50 -1.80 3.23; F(l) -2.43 3.69 2.55"}, "notes": ["Some of the clean face's values are from a cell of another width."], "run_times": ["a search for a fragment's layers with the learned potential PET-MAD (212 atoms): 6,185 s on 16 vCPUs (AMD EPYC).", "anneals by molecular dynamics, and relaxations with a learned potential, and not DFT (128 atoms): 89 s on one shared H100.", "relaxations with a learned potential, and not DFT, 2 runs (128 to 132 atoms): 2 s each on one shared H100.", "rev-vdW-DF2 relaxation of a slab in our DFT code, 8 runs (128 to 132 atoms): 179 to 399 s each on 16 vCPUs (AMD EPYC, Intel Xeon).", "a run of our DFT code that needed more memory (128 atoms): 363 s on 16 vCPUs (AMD EPYC).", "rev-vdW-DF2 single point on a slab in our DFT code, with a search for lower electronic states (128 atoms): 447 s on 32 vCPUs (AMD EPYC).", "a search for a fragment's poses with the learned potential PET-MAD (104 atoms): 192 s on 16 vCPUs (AMD EPYC).", "a search for a fragment's poses among spectators with the learned potential PET-MAD (132 atoms): 500 s on 16 vCPUs (AMD EPYC).", "rev-vdW-DF2 single point on a slab in our DFT code, with a search for lower electronic states, 3 runs (128 to 132 atoms): 69 to 3,335 s each on 16 vCPUs (AMD EPYC, Intel Xeon).", "r²SCAN+rVV10 single point on a slab in our DFT code, with a search for lower electronic states, 2 runs (128 to 132 atoms): 387 to 574 s each on 16 vCPUs (Intel Xeon).", "optB88-vdW single point on a slab in our DFT code, with a search for lower electronic states, 2 runs (128 to 132 atoms): 141 to 168 s each on 16 vCPUs (AMD EPYC).", "RPBE single point on a slab in our DFT code, with a search for lower electronic states, 2 runs (128 to 132 atoms): 103 to 119 s each on 16 vCPUs (AMD EPYC).", "rev-vdW-DF2 force constants of an adsorbate by finite differences in our DFT code (132 atoms): 1,886 s on 16 vCPUs (Intel Xeon)."]}